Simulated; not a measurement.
{"material": "amorphous Hf₈₀Lu₁₂Ti₈ oxide", "nominal_atomic_percent": {"Hf": 27.21, "Lu": 4.08, "O": 65.99, "Ti": 2.72}, "how_its_cells_were_made": "The learned potential PET-MAD-S 1.6 cooled 6 melts of about 100 atoms (starting temperature 4100 to 4500 K) at 91 to 290 K/ps, with its pressure corrected to DFT's, to 45% of their starting temperature, and then to 300 K in a few ps. VASP, in r²SCAN+rVV10 without spin, then relaxed each glass's atoms and volume at 0 K. Springs kept the hot anions from pairing. So fast a quench leaves more disorder than a real glass has, and the composition may really crystallise or unmix.", "cells": 5, "density": {"method": "The volume that VASP's r²SCAN+rVV10 gave after the learned potential's quench.", "known_error": "It was 4% from the measured density (root mean square) in 45 oxide glasses and dense films.", "g_per_cm3": 9.24}, "thermal_conductivity": {"method": "Calculated by the harmonic theory of Allen and Feldman, in r²SCAN+rVV10 without spin, by our plane-wave PAW DFT code. That relaxed each cell's atoms again at its volume, to 0.003 eV/Å, and found its force constants by perturbation theory, at 500 eV and Γ. They were interpolated to 4×4×4 wavevectors, with the long-ranged forces of the Born charges. A mode's diffusivity sums its couplings to the others by the heat flux, and we gave that sum's delta function a Gaussian's standard deviation of 1.1 meV, which is four spacings of the lower half of the modes. The modes have Bose–Einstein statistics, and the structure is frozen at every temperature. Anharmonicity, the long free paths of sound waves, any electrons' heat and a film's interfaces are left out.", "known_error": "It usually reads low, and it failed its check on films. For about 55 bulk oxide glasses at room temperature, it gave a median 0.8 of the measured value, and 0.65 to 1.1 for eight in ten. About a quarter of those were measured as diffusivities, which we multiplied by our own heat capacities. For 19 oxide and nitride films the median was 0.8 too, but that range was 0.5 to 1.6, and it predicted the changes between one laboratory's films no better than assuming none. In–Zn and In–Ga–Zn oxides read 0.45 to 0.75, and no oxide of Hf or Zr could be checked. Other temperatures are nearly unchecked, and the cold values can be much lower still, as Si₃N₄'s was at 100 K.", "numerical_tests": "In tests on three to fourteen oxide cells each, other k-points, a higher cutoff or HSE06 moved the value at 300 K by under 2%. Twice the atoms moved Al₂O₃'s by 2%, and SiO₂'s by −1 ± 8%. VASP's force constants, with our own sum, agreed within 3% in two cells.", "at_300_k_w_per_m_k": 0.832, "its_standard_error_over_the_cells": 0.03, "by_cell_at_300_k_w_per_m_k": {"1": 0.772, "2": 0.773, "3": 0.828, "4": 0.887, "5": 0.902}, "thermal_diffusivity_at_300_k_mm2_per_s": 0.32, "by_temperature_w_per_m_k": {"100 K": 0.399, "150 K": 0.557, "200 K": 0.679, "250 K": 0.768, "300 K": 0.832, "400 K": 0.912, "500 K": 0.957, "600 K": 0.983}}, "minimum_thermal_conductivity": {"method": "Cahill and Pohl's formula, for comparison, with the speeds of sound from Voigt's averages of VASP's r²SCAN+rVV10 elastic constants. For those a learned potential proposed how the ions follow a strain.", "known_error": "For about 75 oxides and nitrides, the value at 300 K was a median 1.0 times the measured one, and 0.7 to 1.6 for eight in ten. Such cells' Young's moduli average about a fifth under the measured ones, so the speeds are probably a tenth low.", "longitudinal_and_transverse_speeds_km_per_s": [4.81, 2.53], "at_300_k_w_per_m_k": 0.94, "at_high_temperature_w_per_m_k": 1.0}, "thermodynamics": {"method": "Our harmonic sums over the same r²SCAN+rVV10 modes of our DFT code, at constant volume.", "known_error": "They weren't checked against measurements. They leave out anharmonicity, expansion, the glass transition and the configurational entropy.", "heat_capacity_j_per_g_k": {"100 K": 0.118, "150 K": 0.176, "200 K": 0.222, "250 K": 0.256, "300 K": 0.281, "400 K": 0.313, "500 K": 0.331, "600 K": 0.342}, "vibrational_entropy_at_300_k_j_per_k_and_mole_of_atoms": 20.4, "zero_point_energy_mev_per_atom": 67.3}, "vibrations": {"method": "Our sums over the same harmonic r²SCAN+rVV10 modes and Allen–Feldman diffusivities of our DFT code, with the cells pooled. A participation ratio is 1 where all atoms share a mode's energy equally.", "known_error": "They weren't checked against measurements. In four cells of various glasses, VASP's wavenumbers agreed within about 5 cm⁻¹ (root mean square). So small a cell describes the lowest band poorly, and overstates a localised mode's participation ratio.", "columns": ["per cent of the modes", "their mean diffusivity in mm²/s", "per cent of the conductivity at 300 K", "their mean participation ratio at Γ", "per cent of the infrared intensity at Γ, by the Born charges of every cell"], "by_wavenumber_per_cm": {"0 to 50": [1.8, 0.743, 5.4, 0.14, 0.1], "50 to 100": [8.6, 0.424, 14.7, 0.22, 0.8], "100 to 150": [10.4, 0.374, 15.5, 0.25, 1.3], "150 to 200": [8.7, 0.304, 10.2, 0.31, 3.1], "200 to 250": [7.8, 0.231, 6.7, 0.35, 7.4], "250 to 300": [6.9, 0.26, 6.4, 0.34, 13.6], "300 to 350": [6.6, 0.304, 6.8, 0.34, 14.5], "350 to 400": [6.8, 0.31, 6.7, 0.34, 13.7], "400 to 450": [7.0, 0.317, 6.6, 0.35, 12.7], "450 to 500": [7.1, 0.312, 6.0, 0.34, 8.6], "500 to 550": [6.9, 0.291, 5.1, 0.32, 8.1], "550 to 600": [5.8, 0.282, 3.7, 0.3, 5.8], "600 to 650": [4.4, 0.284, 2.6, 0.27, 3.3], "650 to 700": [3.5, 0.244, 1.6, 0.28, 2.2], "700 to 750": [3.4, 0.227, 1.3, 0.22, 1.6], "750 to 800": [2.6, 0.151, 0.6, 0.14, 1.5], "800 to 850": [1.2, 0.096, 0.1, 0.07, 1.0], "850 to 900": [0.3, 0.031, 0.0, 0.03, 0.2], "900 to 950": [0.1, 0.041, 0.0, 0.02, 0.3]}}, "dielectric_response": {"method": "Perturbation theory in r²SCAN+rVV10 by our DFT code, on a shifted 2×2×2 mesh, with the ions' part from the harmonic modes at Γ. One soft mode can dominate that part in a cell, so these are medians over every cell.", "known_error": "These weren't themselves checked against measurements. In 356 oxide cells both constants were a median 2% above those of a method in VASP, whose static constant erred by about 25% against measured oxides. That one was 1.6 to 1.8 times too high for five of nine films with much La or Zr, and only 0.4 to 0.6 of the four highest measured constants, those of Nb₂O₅, SrTa₂O₆, LaLuO₃ and a bismuth borate.", "electronic_dielectric_constant": 4.54, "static_dielectric_constant": 21.9, "mean_born_charges_e": {"Hf": 5.01, "Lu": 3.89, "O": -2.51, "Ti": 4.81}}, "notes_on_the_results": {"remarks": ["1 of the 6 melts showed Bragg peaks at first, and ended amorphous only when cooled again, faster.", "One melt gave no relaxation. The relaxation stalled."]}, "run_times": ["r²SCAN+rVV10 relaxation, perturbation theory with a field and Allen–Feldman sums in our DFT code, 5 runs (100 atoms): 731 to 1,005 s each on 16 vCPUs (AMD EPYC)."]}